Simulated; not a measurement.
{"formula": "NaFeO2", "space_group": "P4_12_12", "property": "magnetic ground state among collinear orders", "method": {"name": "r²SCAN+U (U = 2.5 eV on Fe)", "program": "dft", "known_error": "On oxides and halides with a U in our tests, it told rightly whether a magnet has a net moment or is an antiferromagnet in 158 of 184, missed measured ordered moments by 0.3 μB on average, and gave an order to 10 of 11 that really have none. Its competing phases and elements may have used one too. Put on one zero, their energies agreed within 0.13 meV per atom in nine of ten, but about one magnetic run in fifty ended in another state."}, "notes": ["The moments are spins alone, and a site's is that within a sphere whose radius is about 0.4 of its atom's shortest bond.", "A real form can lie above another if it is made at high pressure or temperature. DFT can also misrank two forms, as r²SCAN puts rutile above anatase, and hcp Co above bcc.", "In our tests on oxides, the gap in r²SCAN with a U missed measured ones by 0.5 eV on average, and was about as often too wide as too narrow."], "caution": "Some of these results are doubtful; see the notes after them.", "structure": {"cell": {"a": 5.562, "c": 7.185}, "sites": [["Na", "4a", 0.198, 0.198, 0], ["Fe", "4a", 0.8141, 0.8141, 0], ["O", "8b", 0.1464, 0.7783, 0.9636]], "relaxed_in": "r²SCAN+U (U = 2.5 eV on Fe)", "starting_structure": "a calculated one from the Materials Project"}, "values": {"magnetic_order": "antiferromagnetic", "kind_of_order_is_decided_in_this_method": true, "net_moment_μB_per_formula_unit": 0.0, "site_moments_μB": {"Fe": [3.7, -3.7]}, "list_of_orders": [{"order": "the ground state's order (spins opposed in all of the Fe–Fe pairs at 3.39 Å, none at 4.68 Å and none at 5.44 Å)", "energy_meV_per_magnetic_atom": -272}, {"order": "spins opposed in 3/4 of the Fe–Fe pairs at 3.39 Å, half at 4.68 Å and half at 5.44 Å", "energy_meV_per_magnetic_atom": -207}, {"order": "spins opposed in half of the Fe–Fe pairs at 3.39 Å, all at 4.68 Å and all at 5.44 Å", "energy_meV_per_magnetic_atom": -141}, {"order": "spins opposed in half of the Fe–Fe pairs at 3.39 Å, all at 4.68 Å and none at 5.44 Å", "energy_meV_per_magnetic_atom": -140}, {"order": "parallel spins", "energy_meV_per_magnetic_atom": 0}]}, "measured": ["Measured on NaFeO2 (R-3m): saturation moment per atom 1.25 μB (in a saturating field, pulsed-field magnetization to 25 T)."], "ground_state": {"method": "r²SCAN+U", "program": "dft", "energy_above_hull_meV_per_atom": 10}, "notes_on_the_results": {"notes": ["By their coarse meshes of k-points, the list's energies can be several meV off.", "The crystal lies 10 meV per atom above another structure of this formula, one from the Materials Project in space group R-3m.", "Spins are opposed in all of the Fe–Fe pairs at 3.39 Å and in none at 4.63 Å. The spins form alternating (001) layers, 1.8 Å apart.", "This is the lowest state found from 11 collinear starts. The list's distances and energies, per Fe, are from rougher runs with fewer k-points, on the structure relaxed from parallel spins. With the two compared states relaxed and with the full k-points, this state lies 289 meV per Fe below parallel spins. The list leaves out further states, from −140 up."]}}